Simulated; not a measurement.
{"property": "how strain changes a point defect's energies", "host": "B2 NiAl", "formula": "NiAl", "defect": "Ir on a site of Al", "symbol": "Ir_Al", "method": "Plane-wave PAW DFT, in a supercell of 128 sites with 6×6×6 k-points, Methfessel–Paxton smearing of 0.2 eV and the defect's own symmetry, at 0 K and without vibrations, dispersion or spin–orbit coupling. It started on that site and was rattled and relaxed, and no other site was searched. PBEsol relaxed the atoms to 0.005 eV/Å without strain, and to 0.01 at each strain of the series. r²SCAN and RPBE each moved the atoms again, without strain. Each method has its own lattice and elastic constants, and its cutoff's middle is 390 eV in PBEsol, 570 eV in r²SCAN and 390 eV in RPBE. Each relaxed cell was searched for lower electronic states of that symmetry. A strained one starts from the unstrained structure and magnetic order, so another form may come lower under strain. Dipoles come from the stress less the perfect supercell's, averaged over the defect's own symmetry.", "known_error": "On about 4×4×4 k-points the main method (PBEsol, or RPBE in Fe, Co and Ni) missed 63 measured volumes of solutes and vacancies in elemental metals by just over 25% of their mean size on average, with every clear sign right, which narrowly fails a mark that was set beforehand. It was worst in iron and for both vacancies that were checked, whose contractions came out about twice the measured ones. No compound was checked. The series' departures from straight lines depend on the k-mesh, and are unsure.", "definitions": "Strain and stress are positive in tension. The conventional cell's a lies along x and its b in the plane of x and y, and tensors are listed as xx, yy, zz, yz, xz and xy. The elastic dipole is minus the formation energy's slope in the strain, with the atoms' chemical potentials fixed. The relaxation volume is that energy's slope in the pressure, where 1 Å³ is 6.24 meV/GPa. It's the crystal's change of volume at a fixed number of sites. An atom's listed neighbours are only its nearest, and may leave out bonds that are over about a tenth longer. Under biaxial strain the crystal is a film on the named plane with a free face, and under uniaxial stress a bar along the named direction with free sides, both by linear elasticity.", "notes": [], "host_crystal": {"space_group": "Pm-3m", "a_b_c_Å": {"PBEsol": [2.862, 2.862, 2.862], "r²SCAN": [2.864, 2.864, 2.864], "RPBE": [2.916, 2.916, 2.916]}, "volume_per_atom_Å3": {"PBEsol": 11.72, "r²SCAN": 11.74, "RPBE": 12.4}, "bulk_modulus_GPa": {"PBEsol": 173, "r²SCAN": 176, "RPBE": 149}, "elastic_constants_in_PBEsol_GPa": {"C11": 225, "C12": 147, "C44": 128}}, "structure_in_PBEsol": {"point_group_within_0.04_Å": "m-3m", "in_words": "One Ir has 8 Ni at 2.58 Å and 6 Al at 2.76 Å, and lies on a site of Al, which in the perfect crystal has 8 neighbours at a mean 2.48 Å.", "nearest_atoms_Å": ["Ir 0.00 0.00 0.00", "Ni -1.49 -1.49 -1.49", "Ni -1.49 -1.49 1.49", "Ni 1.49 -1.49 -1.49", "Ni 1.49 -1.49 1.49", "Ni -1.49 1.49 -1.49", "Ni -1.49 1.49 1.49", "Ni 1.49 1.49 -1.49", "Ni 1.49 1.49 1.49", "Al 0.00 0.00 2.76", "Al 2.76 0.00 0.00", "Al 0.00 0.00 -2.76", "Al 0.00 2.76 0.00", "Al -2.76 0.00 0.00", "Al 0.00 -2.76 0.00"]}, "Bader_charges_and_volumes_in_PBEsol": "Ir -1.41 e and 19.5 Å³; the perfect host's Al +1.74 e and 6.2 Å³; the perfect host's Ni -1.74 e and 17.2 Å³", "elastic_dipole_eV": {"PBEsol": [1.8, 1.8, 1.8, 0.0, 0.0, 0.0], "r²SCAN": [2.0, 2.0, 2.0, 0.0, 0.0, 0.0], "RPBE": [1.7, 1.7, 1.7, 0.0, 0.0, 0.0]}, "relaxation_volume_Å3": {"PBEsol": 1.6, "r²SCAN": 1.8, "RPBE": 1.8}, "slopes_of_the_formation_energy": {"meV_per_%_of_biaxial_strain": {"(0 0 1)": {"PBEsol": -12, "r²SCAN": -15, "RPBE": -12}}, "meV_per_%_of_strain_under_uniaxial_stress": {"[1 0 0]": {"PBEsol": -4, "r²SCAN": -4, "RPBE": -4}}}, "agreement_of_the_methods": "Each of the defect's volumes and slopes has 3 methods. Of the 2 that aren't close to zero, they agree on every sign, and their range is a median 16% of the largest size.", "series_in_PBEsol": {"hydrostatic_pressure": {"volume_change_%": [-1.5, 0.0, 1.5], "pressure_GPa": [2.68, 0.0, -2.5], "defect": {"change_in_formation_energy_meV": [29, 0, -24], "mean_distance_from_Ir_to_its_8_nearest_Ni_Å": [2.571, 2.583, 2.595]}}, "biaxial_strain_on_(0 0 1)": {"strain_%": [-2.0, -1.0, 0.0, 1.0, 2.0], "stress_GPa": [-3.42, -1.75, 0.0, 1.86, 3.87], "volume_change_per_unit_strain": 0.69, "defect": {"change_in_formation_energy_meV": [-46, -6, 0, -29, -85], "mean_distance_from_Ir_to_its_8_nearest_Ni_Å": [2.571, 2.578, 2.583, 2.59, 2.597]}}, "uniaxial_stress_along_[1 0 0]": {"strain_%": [-1.0, 0.0, 1.0], "stress_GPa": [-1.16, 0.0, 1.02], "volume_change_per_unit_strain": 0.21, "defect": {"change_in_formation_energy_meV": [-3, 0, -10], "mean_distance_from_Ir_to_its_8_nearest_Ni_Å": [2.582, 2.583, 2.585]}}}, "run_times": ["PBEsol relaxation, in the DFT code (128 atoms): 97 s on 32 vCPUs (Intel Xeon).", "PBEsol relaxation and search for lower states of the perfect supercell, in the DFT code (128 atoms): 56 s on 32 vCPUs (AMD EPYC).", "PBEsol relaxation and search for lower states, in the DFT code (128 atoms): 113 s on 32 vCPUs (Intel Xeon).", "PBEsol relaxations and searches for lower states under strain of the perfect supercell, in the DFT code, 3 runs (128 atoms): 116 to 393 s each on 32 vCPUs (AMD EPYC).", "PBEsol relaxations and searches for lower states under strain, in the DFT code, 3 runs (128 atoms): 224 to 3,568 s each on 32 vCPUs (AMD EPYC, AMD EPYC 9755, Intel Xeon).", "r²SCAN relaxation and search for lower states of the perfect supercell, in the DFT code (128 atoms): 123 s on 32 vCPUs (AMD EPYC).", "r²SCAN relaxation and search for lower states, in the DFT code (128 atoms): 350 s on 32 vCPUs (AMD EPYC).", "RPBE relaxation and search for lower states of the perfect supercell, in the DFT code (128 atoms): 76 s on 32 vCPUs (AMD EPYC).", "RPBE relaxation and search for lower states, in the DFT code (128 atoms): 138 s on 32 vCPUs (AMD EPYC)."]}